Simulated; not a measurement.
{"formula": "C6H6N4O", "space_group": "P2_1/c", "property": "relaxed structure and formation energy", "method": {"name": "r²SCAN+rVV10", "program": "dft", "known_error": "On molecular and organic crystals with hydrogen in our tests, none with a Hubbard U, it put 14 formation energies 0.1 eV per atom below their measured enthalpies, and made volumes 5% too small, on average. Its competing phases and elements may have used any of our builds. Put on one zero, their energies agreed within 0.13 meV per atom in nine of ten, but about one magnetic run in fifty ended in another state."}, "notes": ["The hull is built from a list of measured and predicted phases of these elements, in the same method. Most of those were relaxed by a learned potential and then loosely by DFT, which in a few left the potential's cell as it was.", "The formation energy leaves out zero-point energy, which matters with so much hydrogen, and in our tests those of compounds rich in N–H bonds lay 0.06 to 0.19 eV per atom below their measured enthalpies.", "The cohesive energy is relative to free atoms, and not to free molecules.", "An organic compound can lie far above the hull and still keep, since its bonds change only over high barriers.", "The groups are judged by their atoms' distances, and leave out bonds to metals.", "A label such as C1 counts that element's sites, in the structure's order.", "The formation energy is relative to graphite, H₂ molecules, O₂ molecules and N₂ molecules.", "In a crystal of molecules, the gap in r²SCAN+rVV10 was typically 35 to 45% narrower than by G₀W₀ in our tests."], "values": {"formation_energy_eV_per_atom": -0.076, "energy_above_hull_meV_per_atom": 262, "cohesive_energy_eV_per_atom": 4.92, "band_gap_eV": 2.16, "gap_is_direct": true, "least_direct_gap_eV": 2.16, "density_g_per_cm3": 1.47, "volume_Å3_per_atom": 9.98, "magnetic_order": "none", "covalent_groups_of_non_metals_per_formula_unit": {"C6H6N4O": 1}, "dimensions_of_bonding": 0, "is_polar": false, "nearest_neighbours_Å": {"H–N": 1.01, "C–H": 1.09, "C–N": 1.16, "C–O": 1.23}, "neighbours": {"C1 and C5": "1 N at 1.16 Å and 1 C at 1.41 to 1.42 Å (N–C–C 177 to 179°)", "C2": "1 O at 1.23 Å, 1 N at 1.36 Å and 1 C at 1.49 Å", "C3 and C6": "2 C at 1.38 to 1.42 Å and 1 N at 1.35 to 1.40 Å", "C4": "3 H at 1.09 Å and 1 C at 1.49 Å", "H1, H2 and H5": "1 C at 1.09 Å", "H3 and H4": "1 N at 1.01 Å, facing 1 N at 2.10 to 2.12 Å (N–H···N 156 to 169°)", "H6": "1 N at 1.02 Å, facing 1 O at 1.99 Å (N–H···O 145°)", "O": "1 C at 1.23 Å", "N1 and N2": "1 C at 1.16 Å", "N3": "1 H at 1.02 Å and 2 C at 1.36 and 1.40 Å (C–N–C 123°)", "N4": "2 H at 1.01 Å (117° apart) and 1 C at 1.35 Å"}, "lowest_mixture_of_other_formulas": [{"formula": "C3H6N6", "space_group": "P2_1/c", "share_of_atoms": 0.441, "formation_energy_eV_per_atom": -0.23}, {"formula": "NH4CH2O2N", "space_group": "Ibam", "share_of_atoms": 0.324, "formation_energy_eV_per_atom": -0.731, "structure_is_from": "the Materials Project"}, {"formula": "C", "share_of_atoms": 0.235}], "energy_above_that_mixture_meV_per_atom": 262}, "measured": ["Measured at 223 K: a = 4.663 Å, b = 17.102 Å, c = 9.162 Å and β = 93.76° (Al-Azmi et al., Journal of the Chemical Society, Perkin Transactions 1, 2001; COD 7213463). The relaxed volume is 6.9% smaller. In the measured cell, the relaxed fractional coordinates put every atom but H within 0.14 Å of its measured place, and every H within 0.41 Å. A measured place of H is often rough, above all where it was found with X-rays, which hardly see H and put it too near the atom that it is bonded to. One C atom's nearest N in the measured crystal lies at 1.13 Å, and in the relaxed one those two lie 1.15 Å apart. Either the calculation or the measurement may be at fault, since published coordinates are often much less sure than the cell.", "Measured: volume 10.72 Å³/atom (293 K, diffraction).", "Measured: volume 11.00 Å³/atom (298 K, diffraction)."], "structure": {"cell": {"a": 4.628, "b": 17.034, "c": 8.613, "beta": 90.99}, "sites": [["C", "4e", 0.0144, 0.1981, 0.2633], ["C", "4e", 0.1584, 0.1466, 0.878], ["C", "4e", 0.24, 0.2129, 0.3713], ["C", "4e", 0.2922, 0.0689, 0.9152], ["C", "4e", 0.297, 0.0735, 0.3994], ["C", "4e", 0.3753, 0.151, 0.4454], ["H", "4e", 0.2096, 0.025, 0.8339], ["H", "4e", 0.2232, 0.0525, 0.0317], ["H", "4e", 0.3282, 0.61, 0.8932], ["H", "4e", 0.3598, 0.7111, 0.9011], ["H", "4e", 0.527, 0.071, 0.9139], ["H", "4e", 0.453, 0.7004, 0.5798], ["O", "4e", 0.0942, 0.6542, 0.666], ["N", "4e", 0.1708, 0.6821, 0.324], ["N", "4e", 0.2383, 0.0101, 0.3633], ["N", "4e", 0.3319, 0.2103, 0.9007], ["N", "4e", 0.4134, 0.658, 0.9462]], "relaxed_in": "r²SCAN+rVV10", "before_relaxation": {"source": "a measured one from the Crystallography Open Database", "space_group": "P2_1/c", "cell": {"a": 4.663, "b": 17.102, "c": 9.162, "beta": 93.76}, "sites": [["C", "4e", 0.0258, 0.1951, 0.252], ["C", "4e", 0.1541, 0.1498, 0.8708], ["C", "4e", 0.2487, 0.211, 0.3615], ["C", "4e", 0.2844, 0.0723, 0.903], ["C", "4e", 0.3005, 0.073, 0.3965], ["C", "4e", 0.3795, 0.1519, 0.4355], ["H", "4e", 0.19, 0.035, 0.854], ["H", "4e", 0.279, 0.061, 0.003], ["H", "4e", 0.343, 0.618, 0.907], ["H", "4e", 0.365, 0.707, 0.928], ["H", "4e", 0.491, 0.068, 0.9], ["H", "4e", 0.495, 0.7018, 0.594], ["O", "4e", 0.0991, 0.6589, 0.6663], ["N", "4e", 0.1532, 0.6795, 0.3337], ["N", "4e", 0.2417, 0.0107, 0.3664], ["N", "4e", 0.3336, 0.2119, 0.8877], ["N", "4e", 0.4115, 0.6598, 0.9566]]}}, "notes_on_the_results": {"notes": ["DFT reaches this structure both by itself and after a learned potential has taken the relaxation's first steps. No distortion of lower symmetry was looked for, except any that an order of spins or orbitals brings, so the crystal may be unstable against one.", "Its volume ends 7% smaller than in the measured structure from which it began. The calculation leaves out thermal and zero-point expansion.", "The strongest bonds, judged by their lengths, form separate C₆H₆ON₄ groups, and the shortest contact between those is H–O at 1.99 Å. Between atoms other than H it is O–N at 2.81 Å.", "Another structure of this formula, a measured one (COD 2209971) in space group P2_1/c too, made of separate C₆H₂ON₃ and NH₄ groups, lies 4 meV per atom below the crystal, which counts as a tie, and its volume is about 3% larger.", "No moments survive from a start with parallel spins.", "The band gap is direct, at the zone-boundary point k = (0.5, 0, 0). Here k is in the reciprocal axes of the conventional cell."]}, "run_times": {"relaxation_and_ground_state": ["The learned potential PET-MAD, first guess at the structure, which DFT may not use (68 atoms): 32 s on 4 vCPUs (AMD EPYC).", "r²SCAN+rVV10 single point, 2 runs (68 atoms, 12 k-points, spin-polarised): 15 to 16 s each on 16 vCPUs (AMD EPYC).", "r²SCAN+rVV10 relaxation, 5 runs (68 atoms): from 11 s (16 k-points, 2 steps) to 46 s (12 k-points, 16 steps) on 16 vCPUs (AMD EPYC), summing to 1.9 min.", "r²SCAN+rVV10 single point with band energies, 2 runs (68 atoms, 16 k-points): 14 s (bands at 42 k-points) and 15 s (bands at 24 k-points) on 16 vCPUs (AMD EPYC).", "Together these used 49 vCPU-minutes."]}}